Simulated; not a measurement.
{"formula": "NaLiWS4", "space_group": "Cmcm", "property": "spin–orbit splittings at the band edges", "method": {"name": "r²SCAN with spin–orbit coupling", "program": "dft", "known_error": "In our tests on 11 semiconductors with no atom heavier than tellurium, r²SCAN's split-off energies were typically 5% under the measured ones (in Carrier and Wei, arXiv:cond-mat/0403409), while its gaps are usually too narrow, and its spin splittings have had only one test against measurement (Sakano et al., arXiv:1205.3005)."}, "notes": ["The bands, and so the gap, were made self-consistent with spin–orbit coupling, with no atom moved.", "The crystal has an inversion, which with time reversal keeps every level twofold, so no band's spins are split.", "Coordinates of k are in the reciprocal axes of the conventional cell.", "The remaining notes are on the crystal's structure and ground state.", "The gap in r²SCAN+rVV10 is typically 20 to 30% too narrow, by our tests."], "structure": {"cell": {"a": 7.538, "b": 11.241, "c": 7.917}, "sites": [["Na", "4a", 0, 0, 0], ["Li", "4c", 0, 0.3635, 0.25], ["W", "4c", 0, 0.6357, 0.25], ["S", "8f", 0, 0.2533, 0.5243], ["S", "8g", 0.2331, 0.517, 0.25]], "relaxed_in": "r²SCAN+rVV10", "starting_structure": "a calculated one from the Alexandria database"}, "values": {"r²SCAN_gap_without_the_coupling_eV": 1.8, "r²SCAN_gap_with_the_coupling_eV": 1.8, "valence_top_at": "zone-boundary point k = (0, 1, 0)", "conduction_bottom_at": "Γ", "valence_spin_splitting_meV": 0, "valence_spin_splitting_coefficient_α_eV_Å": 0, "conduction_spin_splitting_meV": 0, "conduction_spin_splitting_coefficient_α_eV_Å": 0}, "ground_state": {"method": "r²SCAN+rVV10", "program": "dft", "energy_above_hull_meV_per_atom": 61, "magnetic_order": "none"}, "notes_on_the_results": {"notes": ["Without the coupling, neither edge is a threefold level that lies clear of the other bands, so no split-off energy is given."]}, "run_times": {"this_property": ["r²SCAN single point, 2 runs (14 atoms): 9 s (36 k-points) and 14 s (128 k-points) on 4 vCPUs (Intel Xeon).", "r²SCAN single point with band energies (14 atoms, 36 k-points, bands at 55 k-points): 9 s on 16 vCPUs (Intel Xeon).", "r²SCAN single point with band energies (14 atoms, 36 k-points, bands at 16 k-points): 9 s on 4 vCPUs (Intel Xeon).", "r²SCAN+SOC single point with band energies (14 atoms, 36 k-points, with a search for the band edges over many further k-points): 12 s on 16 vCPUs (Intel Xeon).", "Together these used 7.7 vCPU-minutes."]}}